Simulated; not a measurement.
{"reaction": "[Hf(HPO₄)(OH)₄(H₂O)]²⁻ + H₃PO₄ ⇌ [Hf(HPO₄)(H₂PO₄)(OH)₃(H₂O)]²⁻ + H₂O", "what": "Exchange of hydroxide, oxide or water for H₃PO₄, to give Hf(IV) with 2 × phosphate, at a net charge of −2", "ligand": {"name": "phosphate", "as_a_neutral_molecule": "H₃PO₄", "SMILES_without_its_movable_protons,_and_with_its_donors_numbered": "[O-:1]P([O-:2])([O-:3])=[O:4]"}, "about": "An equilibrium in water at 25 °C and infinite dilution, of the sort that decides what wet etches, cleans and polishes dissolve and keep in solution. A complex here has one central atom, and is given in its lowest form found, with whatever number of bound waters that has. Ions and ligands are crossed to fill series, so many of these species would really precipitate, polymerise or react further, or form too slowly to be seen, and none of that is considered.", "series": ["Exchange of hydroxide, oxide or water for H₃PO₄, to give M(IV) with 2 × phosphate, at a net charge of −2", "Exchange of hydroxide, oxide or water for L, with a charge of 0, to give Hf(IV) with 2 × L, at a net charge of −2", "Exchange of hydroxide, oxide or water for H₃PO₄, to give Hf(IV) with n × phosphate, at a net charge of −2", "Exchange of hydroxide, oxide or water for H₃PO₄, to give Hf(IV) with 2 × phosphate, at a net charge of q"], "method": {"solvent": "There are two models of the water, both inside a continuum. The fuller one gives each solute 12 explicit outer waters, beyond any that are bound to its centre. The other has no outer waters. The continuum has no hydrogen bonds, and hydrates small or highly charged ions too weakly, so without outer waters a reaction that neutralises charge is often too favourable by many powers of ten.", "structures": "The learned potential OrbMol-v2, with a cheap continuum and corrections from DFT, searched the number of bound waters, the donors, the protons' places, the shape and the conformation. The lowest forms were then relaxed in B3LYP-D4 by PySCF, in C-PCM water with SMD's radii, with def2-SVP on H to F, def2-TZVP on heavier atoms (less the main groups' f functions), and diffuse functions on N, chalcogens and halogens. They were ranked by their free energy in ωB97M-V, the main method, less 8 kJ/mol for each bound water, which is our estimate of its gain from outer waters. The lowest was given outer waters, as were any close second and any likely form with one or two more bound waters, which may last only among outer ones. The lowest of those was then taken, by that method and the potential's vibrations, or by DFT's own where those were in doubt. It's used in every method. The model with no outer waters uses the form from which that cluster was begun, which needn't be its own lowest. Except under its clusters, a species is described below as it is with no outer waters.", "outer_waters": "The learned potential searched about 250 arrangements of the outer waters on that form, and B3LYP-D4 relaxed the whole of the likeliest cluster in which the solute keeps its protons and ligands. Its vibrations are from one-sided differences of DFT's forces, less the potential's estimate of their anharmonic error. A solute X has the chemical potential of X(H₂O)₁₂, less that of (H₂O)₁₂ at a twelfth of the liquid's concentration. One minimum so stands for the liquid's many arrangements. Bound waters may come off as it relaxes, which leaves more than 12 outer ones, and those further ones are subtracted at water's own chemical potential. The solute's conformation isn't searched again among the waters, so it may keep an inner hydrogen bond that they would really open. A free ligand, or an ion with only water's ligands, usually has the mean of two or three independent searches. Any CCSD(T) value with outer waters is ωB97M-V's, plus what CCSD(T) changes in the reaction without them, in which each proton is for this counted as H₃O⁺ less H₂O. There is none if a species has another form among the waters.", "free_energies": "All methods share the terms for nuclear motion: a rigid rotor with B3LYP-D4's unscaled harmonic vibrations, from differences of its forces, with Grimme's free-rotor entropy for modes under about 100 cm⁻¹. Small imaginary wavenumbers, which waters' nearly free turns often give, count as real. The terms include the spin's multiplicity and the symmetry number, which for a complex and its clusters is that of its donors on the nearest ideal polyhedron, halved if it's chiral and its ligand isn't. A linear complex has the whole molecule's, if that is larger. Other forms, conformers and orbital degeneracy aren't counted. Solutes are at 1 mol/L, and water is the pure liquid.", "stand_ins": "So it searched again, with a closed-shell element standing in for the centre, for the forms and outer waters of [Hf(HPO₄)(OH)₄(H₂O)]²⁻, and for the forms and outer waters of [Hf(HPO₄)(H₂PO₄)(OH)₃(H₂O)]²⁻. DFT relaxed both results with the real element, and the second was taken if it was clearly lower or a new form.", "energies": "Final energies are single points by PySCF, in the def2-TZVPD basis with density fitting, in SMD's continuum of water at 25 °C, with SMD18's radii for Br and I and at least 2 Å for each metal. Elements past Kr have def2's scalar-relativistic core potentials, and there is no other relativity, no spin–orbit coupling and no counterpoise correction. The second continuum is C-PCM, with 1.2 times the van der Waals radii (1.32 Å for H, and at least 2.4 Å for metals) and no surface tensions. The values in a vacuum are on the same structures. There most ions with two or more negative charges don't bind their last electrons, which only the basis holds in.", "water": "With outer waters, a water molecule's chemical potential is the step from (H₂O)₁₂ to (H₂O)₁₃, by the means of about 16 searches of each. Without them, it's that of one molecule in the continuum, at 55.34 mol/L.", "properties": "Charges, spins and Wiberg's bond orders are of ωB97M-V's orbitals in SMD, in intrinsic atomic orbitals that are built on the free atoms' Hartree–Fock orbitals. The frontier levels are that calculation's too, where the lowest empty one is often a diffuse state, and the dipole is about the centre of mass.", "tests": "Of 464 species that were searched again with twice the starts, 13 came out over 14 kJ/mol lower with outer waters, which is 2.5 powers of ten in a constant, and 13 as much higher. The largest fall was 25 kJ/mol. Of 925 searches of outer waters on ions that had several, 1 ended over 25 kJ/mol above their middle one, or the lower of two. Such a stray is left out, but wouldn't be noticed in a complex with a ligand, which nearly always has only one. In 189 reactions with no outer waters, ωB97M-V/def2-QZVPPD was 2.9 kJ/mol from the main method on average (4.2% of their free energies' mean size). In 189 reactions with no outer waters, ωB97M-V by Psi4 was 0.9 kJ/mol from the main method on average (1.3% of their free energies' mean size).", "runs": "The runs below include those on rival forms, whose warnings needn't apply to the forms that are used."}, "results": [{"model": "with 12 outer waters", "equation": "[Hf(HPO₄)(OH)₄(H₂O)]²⁻ + H₃PO₄ ⇌ [Hf(HPO₄)(H₂PO₄)(OH)₃(H₂O)]²⁻ + H₂O", "known_error": "We found too few measured constants of this sort to check it. As a rough guide, this is the check of our binding constants. Against 553 binding constants that were measured, or follow from measured constants, ωB97M-V's values with 12 outer waters were 2.5 powers of ten off on average (50% of their mean size), with a mean error of +1.8.", "scatter": "Independent searches of one solute's outer waters scatter by about 6 kJ/mol, which here is a standard deviation of about 1.5 in the value.", "log₁₀ K of exchange": {"ωB97M-V": 6.4, "PBE0-D3(BJ)": 5.9, "r²SCAN-D4": 4.4}, "agreement": "The 3 methods agree in sign, and span 2.0, or 31% of ωB97M-V's value. They share the structures and the model of the water, whose errors aren't in that spread."}, {"model": "with no outer waters", "equation": "[Hf(HPO₄)(OH)₄(H₂O)]²⁻ + H₃PO₄ ⇌ [Hf(HPO₄)(H₂PO₄)(OH)₃(H₂O)]²⁻ + H₂O", "known_error": "We found too few measured constants of this sort to check it. As a rough guide, this is the check of our binding constants. Against 553 binding constants that were measured, or follow from measured constants, ωB97M-V's values with no outer waters were 9.3 powers of ten off on average (185% of their mean size), with a mean error of +9.3.", "log₁₀ K of exchange": {"ωB97M-V": 14.2, "PBE0-D3(BJ)": 14.8, "r²SCAN-D4": 14.4, "LC-ωPBE-D3(BJ)": 15.1}, "agreement": "The 4 methods agree in sign, and span 0.9, or 6% of ωB97M-V's value. They share the structures and the model of the water, whose errors aren't in that spread.", "in_another_continuum": {"ωB97M-V in C-PCM": 14.9}}], "free_energy's_parts_kJ_per_mol": {"ωB97M-V energy in a vacuum": -185.8, "ωB97M-V SMD solvation": 75.9, "B3LYP-D4 nuclear motion, with spin and symmetry": 28.6, "total with no outer waters": -81.3, "ωB97M-V change to the model with outer waters": 44.6, "total with 12 outer waters": -36.7}, "species": [{"species": "[Hf(HPO₄)(OH)₄(H₂O)]²⁻", "spin": "singlet", "coordination_number": 6, "shape": "octahedral", "opposite_each_other": ["H₂O and OH", "OH and OH", "OH and phosphoryl O of HPO₄"], "bonds_to_the_centre": [{"donor": "phosphoryl O of HPO₄", "B3LYP-D4_lengths_Å": [2.139], "ωB97M-V_bond_orders": [0.54]}, {"donor": "OH", "B3LYP-D4_lengths_Å": [2.036, 2.045, 2.066, 2.125], "ωB97M-V_bond_orders": [0.79, 0.76, 0.72, 0.58]}, {"donor": "H₂O", "B3LYP-D4_lengths_Å": [2.353], "ωB97M-V_bond_orders": [0.29]}], "ωB97M-V_charges_e": {"Hf": 1.67, "HPO₄": -1.64, "OH, on average": -0.52, "H₂O": 0.06}, "the_ligands'_movable_protons_are_on": {"phosphoryl O": 1}, "most_positive_proton": {"on": "O", "ωB97M-V_charge_e": 0.418, "B3LYP-D4_bond_length_Å": 0.969}, "ωB97M-V_levels_eV": {"highest filled": -9.691, "lowest empty": 0.824}, "ωB97M-V_dipole_D": 14.38, "ωB97M-V_SMD_solvation_energy_kJ_per_mol": -851.1, "B3LYP-D4_zero_point_energy_kJ_per_mol": 262.7, "symmetry_number": 1, "searched": {"relaxations by the learned potential": 880, "constitutions ranked by DFT": 76, "forms that DFT began to relax": 20}, "other_forms": [{"form": "[Hf(H₂PO₄)(OH)₅]²⁻", "spin": "singlet", "shape": "octahedral", "donors": {"phosphoryl O of H₂PO₄": 1, "OH": 5}, "the_ligands'_movable_protons_are_on": {"phosphoryl O": 2}, "free_energy_above_it_with_no_outer_waters_kJ_per_mol": {"ωB97M-V": 8.9, "PBE0-D3(BJ)": 8.8, "r²SCAN-D4": 7.6, "LC-ωPBE-D3(BJ)": 8.4}}, {"form": "[Hf(HPO₄)(OH)₄]²⁻", "spin": "singlet", "shape": "octahedral", "donors": {"phosphoryl O of HPO₄": 2, "OH": 4}, "the_ligands'_movable_protons_are_on": {"phosphoryl O": 1}, "free_energy_above_it_with_no_outer_waters_kJ_per_mol": {"ωB97M-V": 4.6, "PBE0-D3(BJ)": 8.3, "r²SCAN-D4": 10.7, "LC-ωPBE-D3(BJ)": 4.2}}], "forms_compared_with_outer_waters": {"about": "Each is from its own search, and as DFT left it. Their free energies are by ωB97M-V and the learned potential's vibrations, and are unsure by about 10 kJ/mol. ", "forms": [{"form": "[Hf(HPO₄)(OH)₄(H₂O)]²⁻", "spin": "singlet", "shape": "octahedral", "donors": {"phosphoryl O of HPO₄": 1, "OH": 4, "H₂O": 1}, "the_ligands'_movable_protons_are_on": {"phosphoryl O": 1}, "free_energy_kJ_per_mol": 0}, {"form": "[Hf(H₂PO₄)(OH)₅]²⁻", "spin": "singlet", "shape": "octahedral", "donors": {"phosphoryl O of H₂PO₄": 1, "OH": 5}, "the_ligands'_movable_protons_are_on": {"phosphoryl O": 2}, "free_energy_kJ_per_mol": 13}]}, "its_clusters_with_outer_waters": [{"hydrogen_bonds_given_to_the_outer_waters": 5, "hydrogen_bonds_taken_from_them": 10, "ωB97M-V_charge_on_them_e": -0.51, "B3LYP-D4_bonds_to_the_centre_Å": {"phosphoryl O of HPO₄": [2.119], "OH": [2.047, 2.057, 2.071, 2.13], "H₂O": [2.351]}, "ωB97M-V_chemical_potential_less_that_with_no_outer_waters_kJ_per_mol": -44.9}]}, {"species": "H₃PO₄", "spin": "singlet", "the_ligands'_movable_protons_are_on": {"phosphoryl O": 3}, "most_positive_proton": {"on": "O", "ωB97M-V_charge_e": 0.447, "B3LYP-D4_bond_length_Å": 0.974}, "ωB97M-V_most_negative_donor's_charge_e": -1.07, "ωB97M-V_levels_eV": {"highest filled": -11.411, "lowest empty": 0.732}, "ωB97M-V_dipole_D": 5.22, "ωB97M-V_SMD_solvation_energy_kJ_per_mol": -77.8, "B3LYP-D4_zero_point_energy_kJ_per_mol": 125.3, "symmetry_number": 1, "searched": {"relaxations by the learned potential": 176, "constitutions ranked by DFT": 1, "forms that DFT began to relax": 5}, "its_clusters_with_outer_waters": [{"hydrogen_bonds_given_to_the_outer_waters": 3, "hydrogen_bonds_taken_from_them": 3, "ωB97M-V_charge_on_them_e": 0.23, "ωB97M-V_chemical_potential_less_that_with_no_outer_waters_kJ_per_mol": -22.8}, {"hydrogen_bonds_given_to_the_outer_waters": 3, "hydrogen_bonds_taken_from_them": 5, "ωB97M-V_charge_on_them_e": 0.2, "ωB97M-V_chemical_potential_less_that_with_no_outer_waters_kJ_per_mol": -31.6}, {"hydrogen_bonds_given_to_the_outer_waters": 3, "hydrogen_bonds_taken_from_them": 4, "ωB97M-V_charge_on_them_e": 0.23, "ωB97M-V_chemical_potential_less_that_with_no_outer_waters_kJ_per_mol": -32.0}]}, {"species": "[Hf(HPO₄)(H₂PO₄)(OH)₃(H₂O)]²⁻", "spin": "singlet", "coordination_number": 6, "shape": "distorted octahedral", "opposite_each_other": ["H₂O and OH", "OH and phosphoryl O of HPO₄", "OH and phosphoryl O of H₂PO₄"], "bonds_to_the_centre": [{"donor": "phosphoryl O of HPO₄", "B3LYP-D4_lengths_Å": [2.11], "ωB97M-V_bond_orders": [0.57]}, {"donor": "phosphoryl O of H₂PO₄", "B3LYP-D4_lengths_Å": [2.165], "ωB97M-V_bond_orders": [0.48]}, {"donor": "OH", "B3LYP-D4_lengths_Å": [2.013, 2.018, 2.097], "ωB97M-V_bond_orders": [0.84, 0.82, 0.61]}, {"donor": "H₂O", "B3LYP-D4_lengths_Å": [2.351], "ωB97M-V_bond_orders": [0.29]}], "ωB97M-V_charges_e": {"Hf": 1.7, "H₂PO₄": -0.92, "HPO₄": -1.41, "OH, on average": -0.48, "H₂O": 0.08}, "the_ligands'_movable_protons_are_on": {"phosphoryl O": 3}, "most_positive_proton": {"on": "O", "ωB97M-V_charge_e": 0.422, "B3LYP-D4_bond_length_Å": 0.971}, "ωB97M-V_levels_eV": {"highest filled": -9.965, "lowest empty": 0.733}, "ωB97M-V_dipole_D": 21.59, "ωB97M-V_SMD_solvation_energy_kJ_per_mol": -822.2, "B3LYP-D4_zero_point_energy_kJ_per_mol": 334.3, "symmetry_number": 0.5, "searched": {"relaxations by the learned potential": 616, "constitutions ranked by DFT": 64, "forms that DFT began to relax": 18}, "other_forms": [{"form": "[Hf(H₂PO₄)₂(OH)₄]²⁻", "spin": "singlet", "shape": "octahedral", "donors": {"phosphoryl O of H₂PO₄": 2, "OH": 4}, "the_ligands'_movable_protons_are_on": {"phosphoryl O": 4}, "free_energy_above_it_with_no_outer_waters_kJ_per_mol": {"ωB97M-V": 7.6, "PBE0-D3(BJ)": 6.1, "r²SCAN-D4": 5.2, "LC-ωPBE-D3(BJ)": 8.5}}, {"form": "[Hf(HPO₄)₂(OH)₂]²⁻", "spin": "singlet", "shape": "octahedral", "donors": {"phosphoryl O of HPO₄": 4, "OH": 2}, "the_ligands'_movable_protons_are_on": {"phosphoryl O": 2}, "free_energy_above_it_with_no_outer_waters_kJ_per_mol": {"ωB97M-V": -0.5, "PBE0-D3(BJ)": 1.4, "r²SCAN-D4": 8.0, "LC-ωPBE-D3(BJ)": -2.9}}], "B3LYP-D4_harmonic_wavenumbers_cm⁻¹": "42 60 72 78 103 112 118 132 148 154 164 177 181 192 206 217 225 251 253 264 283 320 334 345 386 391 392 415 447 462 491 494 507 515 524 536 553 573 612 634 798 854 870 889 904 950 954 989 1003 1022 1164 1173 1270 1363 1619 2668 2849 3121 3764 3797 3822 3840 3854", "B3LYP-D4_atoms_Å": "Hf 0.000 0.000 0.000; O 0.183 -4.249 -1.912; P -0.569 -3.006 -1.583; O 0.025 -2.109 -0.490; O -0.723 -2.079 -2.871; O -2.045 -3.398 -1.141; O -1.080 -0.629 1.701; P -2.150 -1.712 2.022; O -3.093 -1.042 3.163; O -1.582 -2.948 2.646; O -3.023 -1.927 0.779; O 1.876 -0.103 0.723; O 0.331 0.132 -2.066; O -2.223 0.040 -0.763; O -0.223 1.981 0.315; H 2.331 0.612 1.188; H -0.991 2.534 0.121; H -2.710 -0.676 -0.258; H 0.082 0.952 -2.516; H -0.332 -1.149 -2.688; H -3.537 -0.231 2.866; H -2.434 -2.826 -0.397; H -2.308 -0.185 -1.702", "forms_compared_with_outer_waters": {"about": "Each is from its own search, and as DFT left it. Their free energies are by ωB97M-V and the learned potential's vibrations, and are unsure by about 10 kJ/mol. ", "forms": [{"form": "[Hf(HPO₄)(H₂PO₄)(OH)₃(H₂O)]²⁻", "spin": "singlet", "shape": "octahedral", "donors": {"phosphoryl O of H₂PO₄": 1, "phosphoryl O of HPO₄": 1, "OH": 3, "H₂O": 1}, "the_ligands'_movable_protons_are_on": {"phosphoryl O": 3}, "free_energy_kJ_per_mol": 0}, {"form": "[Hf(HPO₄)(H₂PO₄)(OH)₃(H₂O)₂]²⁻", "spin": "singlet", "shape": "pentagonal bipyramidal", "donors": {"phosphoryl O of H₂PO₄": 1, "phosphoryl O of HPO₄": 1, "OH": 3, "H₂O": 2}, "the_ligands'_movable_protons_are_on": {"phosphoryl O": 3}, "free_energy_kJ_per_mol": 14}, {"form": "[Hf(H₂PO₄)₂(OH)₄]²⁻", "spin": "singlet", "shape": "octahedral", "donors": {"phosphoryl O of H₂PO₄": 2, "OH": 4}, "the_ligands'_movable_protons_are_on": {"phosphoryl O": 4}, "free_energy_kJ_per_mol": 40}]}, "its_clusters_with_outer_waters": [{"hydrogen_bonds_given_to_the_outer_waters": 3, "hydrogen_bonds_taken_from_them": 11, "ωB97M-V_charge_on_them_e": -0.43, "B3LYP-D4_bonds_to_the_centre_Å": {"phosphoryl O of HPO₄": [2.116], "phosphoryl O of H₂PO₄": [2.167], "OH": [2.019, 2.031, 2.09], "H₂O": [2.331]}, "ωB97M-V_chemical_potential_less_that_with_no_outer_waters_kJ_per_mol": -38.1}], "the_first_cluster's_B3LYP-D4_atoms_Å": "Hf 0.000 0.000 0.000; O -0.191 -4.577 -0.918; P -0.701 -3.177 -1.059; O -0.187 -2.158 -0.044; O -0.338 -2.607 -2.497; O -2.282 -3.190 -0.964; O -1.380 -0.129 1.598; P -2.547 -1.080 1.991; O -3.532 -0.204 2.887; O -2.072 -2.240 2.828; O -3.298 -1.490 0.711; O 1.637 -0.176 1.170; O 0.715 -0.368 -1.929; O -2.078 0.117 -1.051; O 0.033 2.028 -0.108; H 1.998 0.576 1.662; H -0.792 2.524 -0.253; H -2.706 -0.433 -0.511; H 0.650 0.330 -2.596; H 0.134 -1.684 -2.398; H -3.550 0.779 2.652; H -2.671 -2.533 -0.290; H -2.174 -0.197 -1.992; O -2.330 -0.875 -3.539; H -1.775 -1.664 -3.373; H -3.223 -1.220 -3.689; O 2.043 -5.335 -2.319; H 2.074 -4.752 -3.092; H 1.239 -5.045 -1.825; O -3.386 2.385 2.406; H -3.239 2.522 1.440; H -2.484 2.440 2.801; O -3.215 -4.662 2.377; H -2.760 -3.802 2.567; H -4.018 -4.381 1.892; O -0.837 1.942 3.428; H -0.923 1.150 2.855; H -0.100 2.451 3.020; O -5.264 -3.363 0.890; H -4.643 -2.591 0.855; H -6.092 -3.024 1.261; O 1.227 3.180 2.017; H 0.829 2.810 1.182; H 1.168 4.142 1.924; O -4.662 -4.588 -1.541; H -5.049 -4.212 -0.719; H -3.776 -4.174 -1.556; O 0.729 -2.029 3.233; H -0.239 -2.106 3.083; H 1.038 -1.409 2.540; O -3.713 -7.151 -0.847; H -2.952 -6.886 -0.279; H -4.109 -6.292 -1.114; O -1.632 -6.248 0.773; H -2.168 -5.647 1.347; H -1.110 -5.650 0.191; O -2.804 2.684 -0.295; H -2.695 1.788 -0.686; H -3.372 3.174 -0.908"}], "run_times": ["a search by a learned potential (OrbMol-v2, with a cheap continuum), with single points and forces by B3LYP-D4 in C-PCM water in PySCF, 3 runs (21 to 29 atoms): 242 to 832 s each on 16 vCPUs (AMD EPYC).", "relaxation of the likeliest forms by B3LYP-D4 in C-PCM water, in PySCF, 3 runs (18 atoms): 178 to 649 s each on 8 vCPUs (AMD EPYC, Intel Xeon).", "a search by a learned potential (OrbMol-v2, with a cheap continuum and a closed-shell stand-in for the centre), with single points and forces by B3LYP-D4 in C-PCM water in PySCF, 3 runs (18 to 29 atoms): 247 to 974 s each on 16 vCPUs (AMD EPYC).", "a search by a learned potential (OrbMol-v2, with a cheap continuum), with single points by B3LYP-D4 in C-PCM water in PySCF, 2 runs (3 to 8 atoms): 18 to 64 s each on 8 vCPUs (AMD EPYC).", "relaxation of the likeliest forms by B3LYP-D4 in C-PCM water, in PySCF, 2 runs (3 to 8 atoms): 17 to 136 s each on 4 vCPUs (AMD EPYC).", "vibrations by B3LYP-D4 in C-PCM water, in PySCF, 2 runs (3 to 8 atoms): 5 to 113 s each on 4 vCPUs (AMD EPYC).", "def2-TZVPD single points in PySCF, in four functionals in SMD water, and in ωB97M-V also in C-PCM and a vacuum, 11 runs (3 to 18 atoms): 11 to 710 s each on 4 vCPUs (AMD EPYC, Intel Xeon).", "vibrations by B3LYP-D4 in C-PCM water, in PySCF, 6 runs (15 to 23 atoms): 466 to 1,359 s each on 16 vCPUs (AMD EPYC, Intel Xeon).", "a search for forms with more bound waters by a learned potential (OrbMol-v2, with a cheap continuum), with single points by B3LYP-D4 in C-PCM water in PySCF, 2 runs (24 to 29 atoms): 143 to 155 s each on 8 vCPUs (AMD EPYC, Intel Xeon).", "a search of outer waters by a learned potential (OrbMol-v2, with a cheap continuum), 8 runs (44 to 62 atoms): 506 to 1,777 s each on 32 vCPUs (AMD EPYC, Intel Xeon).", "relaxation with outer waters by B3LYP-D4 in C-PCM water, in PySCF, 7 runs (44 to 54 atoms): 554 to 1,584 s each on 16 vCPUs (AMD EPYC, Intel Xeon).", "a search of outer waters by a learned potential (OrbMol-v2, with a cheap continuum), with a closed-shell stand-in for the centre, 5 runs (54 to 62 atoms): 771 to 2,159 s each on 32 vCPUs (AMD EPYC, Intel Xeon).", "def2-TZVPD single points in PySCF, in three functionals in SMD water, 5 runs (54 to 62 atoms): 865 to 1,650 s each on 32 vCPUs (AMD EPYC, Intel Xeon).", "vibrations with outer waters by B3LYP-D4 in C-PCM water, in PySCF, 10 runs (44 to 59 atoms): 1,465 to 3,699 s each on 32 vCPUs (AMD EPYC, Intel Xeon).", "def2-TZVPD single points in PySCF, in three functionals in SMD water, 3 runs (44 atoms): 518 to 603 s each on 16 vCPUs (Intel Xeon).", "relaxation of the likeliest forms by B3LYP-D4 in C-PCM water, in PySCF, 2 runs (23 atoms): 1,074 to 1,152 s each on 16 vCPUs (AMD EPYC, Intel Xeon).", "def2-TZVPD single points in PySCF, in four functionals in SMD water, and in ωB97M-V also in C-PCM and a vacuum, 6 runs (20 to 23 atoms): 471 to 1,016 s each on 8 vCPUs (AMD EPYC, Intel Xeon).", "relaxation with outer waters by B3LYP-D4 in C-PCM water, in PySCF, 6 runs (59 to 62 atoms): 1,311 to 2,605 s each on 32 vCPUs (AMD EPYC, Intel Xeon)."]}